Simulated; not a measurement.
{"formula": "CeIn3", "space_group": "Pm-3m", "property": "relaxed structure and ground state", "method": {"name": "RPBE", "program": "dft", "in_general": "The crystal is relaxed with density functional theory in a plane-wave PAW code, using RPBE, a GGA functional, with spin. DFT starts from a learned potential's guess (PET-MAD or PET-OMat) where that lies near the starting structure, and from the starting structure too where the guess goes far. A few collinear magnetic orders are tried wherever a moment survives, and the relaxation keeps the starting symmetry unless such an order lowers it. All this is at 0 K, for perfectly ordered crystals, without zero-point energy, spin–orbit coupling, a Hubbard U or long-range dispersion forces."}, "notes": ["Ce's 4f electrons are in the valence. Functionals often place such levels poorly, and we haven't tested RPBE on them."], "values": {"volume_Å3_per_atom": 27.24, "density_g_per_cm3": 7.38, "formation_energy_eV_per_atom": -0.411, "band_gap_eV": 0.0, "magnetic_order": "antiferromagnetic", "net_spin_moment_μB_per_formula_unit": 0.0, "largest_atomic_spin_moment_μB": 0.85}, "structure": {"cell": {"a": 4.776}, "sites": [["Ce", "1a", 0, 0, 0], ["In", "3c", 0, 0.5, 0.5]], "relaxed_in": "RPBE", "starting_structure": "a measured one from the Crystallography Open Database", "before_relaxation": {"space_group": "Pm-3m", "cell": {"a": 4.691}, "sites": [["Ce", "1a", 0, 0, 0], ["In", "3c", 0, 0.5, 0.5]]}}, "measured": ["Measured at an unlisted temperature: a = 4.691 Å (Moshopoulou et al., Acta Crystallographica B, 2006; COD 2100455). The relaxed volume is 5.5% larger."], "notes_on_the_results": {"notes": ["Relaxed CeIn₃: space group Pm-3m, 4 atoms in the primitive cell, 27.24 Å³ per atom, 7.38 g/cm³", "Neighbours: Ce has 12 In at 3.38 Å [cuboctahedron]. In has 4 Ce at 3.38 Å and 8 In at 3.38 Å [cuboctahedron].", "Formation energy: −0.411 eV per atom, from fcc Ce (space group Fm-3m) and tetragonal In (space group I4/mmm).", "Magnetism: antiferromagnetic, with no net moment. Spins are opposed in 1/3 of the Ce–Ce pairs at 4.78 Å and in 2/3 at 6.75 Å. The spins form alternating (100) layers, 4.8 Å apart. The moments within atomic spheres, whose radii are about 0.4 of each atom's shortest bond and so grow with it, are Ce ±0.85 μB.", "This is the lowest state found from five collinear starts. On the structure relaxed from parallel spins, rougher runs with fewer k-points give the states these energies in meV per Ce, by the share of Ce–Ce pairs that are opposed: this order (1/3 at 4.78 Å), −5.8; 2/3 at 4.78 Å, −3.2; all at 4.78 Å, −0.2; parallel, 0. With the full k-points, and relaxed only where that promised a gain, this state lies 11.0 meV per Ce below parallel spins. This order promised next to none, so its structure is the one to which the parallel start relaxed. The list leaves out the state without moments, which lies at +47.", "Band gap (RPBE): none, so it is a metal. The density of states at the Fermi level, averaged over about 0.1 eV, is 1.90 per eV per atom."]}, "run_times": {"this_calculation": ["RPBE single point, 7 runs: from 2 s (4 atoms, 500 k-points, light settings) to 31 s (8 atoms, 216 k-points, spin-polarised, light settings) on 4 vCPUs, summing to 81 s.", "RPBE single point (8 atoms, 1,024 k-points, spin-polarised): 22 s on 16 vCPUs (AMD EPYC).", "RPBE relaxation (4 atoms, 500 k-points, spin-polarised, 7 steps): 22 s on 4 vCPUs (AMD EPYC).", "RPBE relaxation (4 atoms, 2,048 k-points, spin-polarised, 3 steps): 18 s on 16 vCPUs (AMD EPYC).", "RPBE single point with band energies (8 atoms, 1,024 k-points, bands at 121 k-points, spin-polarised): 34 s on 16 vCPUs (AMD EPYC).", "Together these used 27 vCPU-minutes."]}}